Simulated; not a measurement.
{"formula": "LaYCl6", "space_group": "R-3", "property": "spin–orbit splittings at the band edges", "method": {"name": "r²SCAN with spin–orbit coupling", "program": "dft", "known_error": "In our tests on 11 semiconductors with no atom heavier than tellurium, r²SCAN's split-off energies were typically 5% under the measured ones (in Carrier and Wei, arXiv:cond-mat/0403409), while its gaps are usually too narrow, and its spin splittings have had only one test against measurement (Sakano et al., arXiv:1205.3005)."}, "notes": ["The bands, and so the gap, were made self-consistent with spin–orbit coupling, with no atom moved.", "The crystal has an inversion, which with time reversal keeps every level twofold, so no band's spins are split.", "Coordinates of k are in the reciprocal axes of the conventional cell.", "The remaining notes are on the crystal's structure and ground state.", "The gap of a halide in r²SCAN+rVV10 is typically 25 to 35% too narrow, by our tests."], "values": {"r²SCAN_gap_without_the_coupling_eV": 4.86, "r²SCAN_gap_with_the_coupling_eV": 4.78, "valence_top_at": "Γ", "conduction_bottom_at": "zone-boundary point k = (0.5, 0, 0.5)", "valence_spin_splitting_meV": 0, "valence_spin_splitting_coefficient_α_eV_Å": 0, "conduction_spin_splitting_meV": 0, "conduction_spin_splitting_coefficient_α_eV_Å": 0}, "structure": {"cell": {"a": 6.571, "c": 18.791}, "sites": [["La", "3a", 0, 0, 0], ["Y", "3b", 0, 0, 0.5], ["Cl", "18f", 0.0133, 0.331, 0.2476]], "relaxed_in": "r²SCAN+rVV10", "starting_structure": "a calculated one from the Alexandria database"}, "ground_state": {"method": "r²SCAN+rVV10", "program": "dft", "energy_above_hull_meV_per_atom": 85, "magnetic_order": "none"}, "notes_on_the_results": {"notes": ["Without the coupling, the conduction edge at the zone-boundary point k = (0.5, 0, 0.5) has three levels within 64 meV. With it, the second pair of levels there lies 52 meV higher than the first, and the third 98 meV higher. The closest fit to one threefold level has a split-off energy of 59 meV. That doesn't count as a value, since they may be unrelated f levels of La.", "Without the coupling, the valence edge isn't a threefold level that lies clear of the other bands, so it gets no split-off energy."]}, "run_times": {"this_property": ["r²SCAN single point, 2 runs (8 atoms): 9 s (50 k-points) and 15 s (196 k-points) on 4 vCPUs (Intel Xeon).", "r²SCAN single point with band energies, 3 runs (8 atoms, 50 k-points): from 8 s (bands at 15 k-points) to 17 s (bands at 65 k-points) on 4 vCPUs (Intel Xeon), summing to 36 s.", "r²SCAN+SOC single point with band energies (8 atoms, 50 k-points, with a search for the band edges over many further k-points): 5 s on 16 vCPUs (AMD EPYC).", "Together these used 5.3 vCPU-minutes."]}}